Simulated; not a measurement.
{"formula": "CsCu2AtCl2", "space_group": "P2_1/m", "property": "refractive index and optical absorption", "method": {"name": "r²SCAN with spin–orbit coupling, by independent particles, with the shift that would give HSE06's gap without the coupling, and without excitons, local fields or phonons", "program": "dft", "known_error": "In our tests it missed 15 measured gaps of compounds of Tl, Pb or Bi by 0.4 eV on average, mostly too low, and eight refractive indices were 4% too high."}, "notes": ["Each transition is smeared by 0.1 eV, which limits how well an onset is placed.", "The onsets rest on HSE06's gap, which is too narrow in such halides, and leave out excitons, which lower a real edge and so take back part of that error. In our tests on five, that gap lay from 1.5 eV under the measured edge of absorption to 0.3 above it.", "The remaining notes are on the crystal's structure and ground state.", "Nearly all the compounds of At from which the hull is built are copies of like elements' compounds, so a missing competing phase is likelier than usual.", "Spin–orbit coupling, left out unless a result names it, is strong in At. In our r²SCAN tests it raised four astatides' formation energies by 0.2 eV per At atom, lowered KAtF₄'s by as much, and narrowed the astatides' gaps by up to 0.9 eV.", "r²SCAN+rVV10 puts Cu's and Ag's filled d levels too high, so such a compound's gap is typically 1 to 2 eV too narrow, and can close.", "With spin–orbit coupling a gap in r²SCAN+rVV10 is usually too narrow, so it needn't be nearer the real one than the gap without."], "structure": {"cell": {"a": 7.365, "b": 5.473, "c": 8.98, "beta": 111.35}, "sites": [["Cs", "2e", 0.1748, 0.25, 0.3802], ["Cu", "4f", 0.3903, 0.5072, 0.8571], ["At", "2e", 0.7302, 0.25, 0.924], ["Cl", "2e", 0.1173, 0.25, 0.7431], ["Cl", "2e", 0.6382, 0.25, 0.3676]], "relaxed_in": "r²SCAN+rVV10", "starting_structure": "a guess, made by putting other elements into another crystal's structure, with its cell estimated from like compounds, by learned potentials and a fit to DFT's volumes"}, "values": {"refractive_index_at_long_wavelengths": 2.02, "electronic_permittivity": 4.07, "refractive_index_at_589_nm": 2.1, "refractive_index_at_589_nm_by_polarisation": {"at 38° from c": 2.03, "along b": 2.09, "at 16° from a": 2.19}, "birefringence_at_long_wavelengths": 0.115, "birefringence_at_589_nm": 0.161, "abbe_number": 14, "onset_of_direct_absorption_at_1_per_μm_eV": 2.93, "onset_above_band_gap_eV": 0.14, "onset_of_direct_absorption_at_10_per_μm_eV": 3.71, "direct_absorption_at_589_nm_per_μm": 0, "efficiency_of_an_ideal_solar_cell_0.5_μm_thick_by_direct_absorption_percent": 5.3}, "ground_state": {"method": "r²SCAN+rVV10", "program": "dft", "energy_above_hull_meV_per_atom": 0, "magnetic_order": "none"}, "notes_on_the_results": {"notes": ["Every transition is moved up by 0.95 eV, which without the coupling would make the least direct gap 3.03 eV, as in HSE06. The coupling narrows r²SCAN's least direct gap by 0.24 eV, to 1.84 eV, which the shift makes 2.79 eV. It narrows r²SCAN's band gap by 0.24 eV, and the same change turns the 3.03 eV in HSE06 into 2.79 eV.", "Some polarisation reaches 1 per μm at 2.88 eV, and at 3.11 eV all of them do, a spread of 0.23 eV. The first polarisation lies at 40° from a and the last perpendicular to the ab plane, 50° apart. In between, the strongest absorption falls back to 1.4 per μm, at 3.02 eV.", "Up to 10 eV, the mean ε₂, smoothed by 0.1 eV, has peaks of 2.5 at 4.2 eV, 4.0 at 6.8 eV and 4.4 at 8.4 eV.", "Sunlight (AM1.5G) offers 3.2 mA/cm² above the band gap of 2.79 eV, of which a film 500 nm thick on a mirror, with no reflection at its front, absorbs 2.3. With only the radiative loss of a perfect absorber with that gap, a film's efficiency would be 5.3%.", "Without the coupling, by the same functional and shift, absorption would reach 1 per μm at 3.31 eV, which is 0.28 eV above its band gap of 3.03 eV; the spread between polarisations would be 0.52 eV; the index at 589 nm would be 2.07; the Abbe number would be 17.4; a film's efficiency would be 2.5%.", "HSE06's own gap with the coupling is 2.65 eV, where this spectrum takes 2.79."]}, "run_times": {"this_property": ["r²SCAN single point, 2 runs (12 atoms): 22 s (36 k-points) and 69 s (120 k-points) on 4 vCPUs (Intel Xeon).", "r²SCAN single point with band energies (12 atoms, 36 k-points, bands at 88 k-points): 18 s on 16 vCPUs (Intel Xeon).", "r²SCAN single point with band energies (12 atoms, 36 k-points, bands at 11 k-points): 35 s on 4 vCPUs (Intel Xeon).", "HSE06 single point with band energies (12 atoms, 45 k-points, bands at 7 k-points): 72 s on 16 vCPUs (Intel Xeon).", "r²SCAN+SOC single point with band energies (12 atoms, 36 k-points, with a search for the band edges over many further k-points): 5.8 min on 16 vCPUs (Intel Xeon).", "r²SCAN+SOC single point with independent-particle optics (12 atoms, 96 k-points, 768-point k-mesh for the optics, 122 empty bands): 2.1 h on 16 vCPUs (Intel Xeon).", "r²SCAN single point with independent-particle optics (12 atoms, 96 k-points, 768-point k-mesh for the optics, 61 empty bands): 3.2 min on 16 vCPUs (Intel Xeon).", "r²SCAN single point with independent-particle optics (12 atoms, 54 k-points, 61 empty bands, k·p interpolation between the k-points): 13 min on 4 vCPUs (Intel Xeon).", "Together these used 38 vCPU-hours."]}}